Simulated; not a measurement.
{"series": "Core levels after adsorption of compounds of Zr on α-cristobalite SiO₂(101) with 4.9 F per nm²", "what_changes": "the ligands", "about": "These values are gathered from the members' own records, and the series may have further members that aren't given here. A pair of members is compared in the methods that have both. The methods disagree on it if two put it in opposite orders, each by more than any stated margin, and it's otherwise too close to tell if one is within that margin. Signs are counted likewise. A percentage is null where the mean size is within the margin. Agreement between methods doesn't show that they're right.", "quantities": [{"quantity": "Zr 3d5/2 binding energy from the clean face's vacuum level, in eV", "methods_and_checks": ["Plane-wave PAW DFT in VASP 6.6.1, as the difference of total energies with and without a core hole, corrected on a surface for the hole's periodic images. Each functional takes the same structure, which r²SCAN+rVV10 in our DFT code relaxed, mostly from a learned potential's proposal. Each element's binding energies are tied to one measured line, so the functionals' agreement on their size shows little, and it's their changes between members that test them. The runs have a frozen core, and on our test molecules r²SCAN's 2p shifts of Al, Si, P and S were on average 6 to 7% larger than all-electron PySCF's, by up to 0.6 eV, and some metals' were off by as large a share or more. A small shift whose initial- and final-state parts nearly cancel can be off by a larger one. A member with unlike atoms of an element gives the sort that its note names. Unless the quantity names an element, that atom can be of another element from one member to the next, as the one that binds comes first. Outside metals each face has its own zero, its vacuum level, so a change of binding energy between faces includes that of their potentials, and spectra wouldn't show it as it stands. Members can differ in their site and coverage, and their own records have the known errors."], "members": [{"member": "ZrCl4", "note": "3d5/2 of Zr in ZrCl4, bonded to 4 Cl, and to F of the surface; its sort is unchecked against measurements", "r²SCAN": 188.77, "HSE06": 188.77, "PBEsol": 188.33}, {"member": "Zr(NMe2)4", "note": "3d5/2 of Zr in Zr(NMe2)4, bonded to 4 N, and to F of the surface; its sort is unchecked against measurements", "r²SCAN": 186.42, "HSE06": 186.44, "PBEsol": 186.08}], "agreement": {"margin": 0.1, "all methods": {"on_each_member's_sign": {"agree": 2, "disagree": 0}, "on_each_pair's_order": {"agree": 1, "disagree": 0}}, "HSE06 against r²SCAN": {"on_each_member's_sign": {"agree": 2, "disagree": 0}, "on_each_pair's_order": {"agree": 1, "disagree": 0}, "mean_difference": 0.01, "mean_absolute_difference_as_percent_of_the_mean_size": 0.0, "mean_absolute_difference_in_changes_between_members_as_percent_of_their_mean_size": 0.9}, "PBEsol against r²SCAN": {"on_each_member's_sign": {"agree": 2, "disagree": 0}, "on_each_pair's_order": {"agree": 1, "disagree": 0}, "mean_difference": -0.39, "mean_absolute_difference_as_percent_of_the_mean_size": 0.2, "mean_absolute_difference_in_changes_between_members_as_percent_of_their_mean_size": 4.3}}}, {"quantity": "shift of the named atom's line from the free molecule's, in eV", "methods_and_checks": ["Plane-wave PAW DFT in VASP 6.6.1, as the difference of total energies with and without a core hole, corrected on a surface for the hole's periodic images. Each functional takes the same structure, which r²SCAN+rVV10 in our DFT code relaxed, mostly from a learned potential's proposal. Each element's binding energies are tied to one measured line, so the functionals' agreement on their size shows little, and it's their changes between members that test them. The runs have a frozen core, and on our test molecules r²SCAN's 2p shifts of Al, Si, P and S were on average 6 to 7% larger than all-electron PySCF's, by up to 0.6 eV, and some metals' were off by as large a share or more. A small shift whose initial- and final-state parts nearly cancel can be off by a larger one. A member with unlike atoms of an element gives the sort that its note names. Unless the quantity names an element, that atom can be of another element from one member to the next, as the one that binds comes first. Outside metals each face has its own zero, its vacuum level, so a change of binding energy between faces includes that of their potentials, and spectra wouldn't show it as it stands. Members can differ in their site and coverage, and their own records have the known errors."], "members": [{"member": "ZrCl4", "note": "3d5/2 of Zr in ZrCl4, bonded to 4 Cl, and to F of the surface; counted from free ZrCl4's Zr bonded to 4 Cl; its sort is unchecked against measurements", "r²SCAN": -0.58, "HSE06": -0.58, "PBEsol": -0.63}, {"member": "Zr(NMe2)4", "note": "3d5/2 of Zr in Zr(NMe2)4, bonded to 4 N, and to F of the surface; counted from free Zr(NMe2)4's Zr bonded to 4 N; its sort is unchecked against measurements", "r²SCAN": 1.2, "HSE06": 1.22, "PBEsol": 1.15}], "agreement": {"margin": 0.1, "all methods": {"on_each_member's_sign": {"agree": 2, "disagree": 0}, "on_each_pair's_order": {"agree": 1, "disagree": 0}}, "HSE06 against r²SCAN": {"on_each_member's_sign": {"agree": 2, "disagree": 0}, "on_each_pair's_order": {"agree": 1, "disagree": 0}, "mean_difference": 0.01, "mean_absolute_difference_as_percent_of_the_mean_size": 1.1, "mean_absolute_difference_in_changes_between_members_as_percent_of_their_mean_size": 1.1}, "PBEsol against r²SCAN": {"on_each_member's_sign": {"agree": 2, "disagree": 0}, "on_each_pair's_order": {"agree": 1, "disagree": 0}, "mean_difference": -0.05, "mean_absolute_difference_as_percent_of_the_mean_size": 5.6, "mean_absolute_difference_in_changes_between_members_as_percent_of_their_mean_size": 0.0}}}]}